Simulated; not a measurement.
{"formula": "Ba3Sr2InAl5", "space_group": "P-6m2", "property": "magnetic moments under pressure", "method": {"name": "r²SCAN, from cells of slightly less and more volume with the shape and atoms relaxed, at 0 K", "program": "dft", "known_error": "In our tests of r²SCAN on three strongly magnetic metals, the net moment's fall with pressure was within 12% of the measured one in two of them, but three times too small in YFe₂, and in 29 crystals whose d ln m/d ln V was 1 or more, another meta-GGA found no magnetic order in half, and typically differed by a factor of two in the rest."}, "caution": "The crystal's structure or ground state is in some doubt; see the notes after the results.", "structure": {"cell": {"a": 5.958, "c": 11.273}, "sites": [["Ba", "1a", 0, 0, 0], ["Ba", "2h", "1/3", "2/3", 0.2034], ["Sr", "2i", "2/3", "1/3", 0.3352], ["In", "1e", "2/3", "1/3", 0], ["Al", "2g", 0, 0, 0.3193], ["Al", "3k", 0.174, 0.826, 0.5]], "relaxed_in": "r²SCAN", "starting_structure": "a calculated one from the Open Quantum Materials Database"}, "values": {"log_moment_slope_with_log_volume": 5.43, "hydrostatic_bulk_modulus_GPa": 31.0}, "ground_state": {"method": "r²SCAN", "program": "dft", "energy_above_hull_meV_per_atom": 8, "magnetic_order": "ferromagnetic"}, "notes_on_the_results": {"notes": ["With 2% less and more volume (steps of 0.02 in ln V), and the shape and atoms relaxed, in the same magnetic order, the pressure changes by +0.65 and −0.59 GPa, which is a bulk modulus of 31.0 GPa. Each 1% of volume changes a by 0.33% and c by 0.35%.", "The integral of the spin density's size, which is 0.06 μB per atom, changes by −11.13% when squeezed and by +10.60% when stretched, so d ln m/d ln V is 5.43. The net moment changes by −0.061 and +0.058 μB per formula unit.", "The remaining notes are on the crystal's structure and ground state.", "DFT often gives a metal weak moments that the real one lacks, so this one's may not be real."]}, "run_times": {"this_property": ["r²SCAN relaxation in a fixed cell, 5 runs (11 atoms, 405 k-points, spin-polarised): from 29 s to 84 s (both of those: 3 steps) on 16 vCPUs, summing to 4.9 min."]}}